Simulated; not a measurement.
{"formula": "Y3AlS6", "space_group": "Cmc2_1", "property": "second-order optical susceptibility", "method": {"name": "r²SCAN perturbation theory to third order, for the electrons at low frequency with the ions held", "program": "The DFT code, with our own scripts for the figures over directions", "known_error": "In our tests on 17 crystals with gaps over 1.5 eV in r²SCAN, a main entry was typically 15% from the one measured with infrared light and at worst 3 times it, in NaNO₂, and small entries were far rougher."}, "notes": ["The response has local fields but no excitons, and keeps r²SCAN's own gap, which is about 2.7 eV on its k-mesh, though a mesh can miss the band edges.", "d is half of χ⁽²⁾, in Voigt's notation with x, y and z along a, b and c. Symmetry, and Kleinman's at low frequency, gives the entries that aren't listed, and all change sign in the inverted crystal.", "A powder's d is Kurtz and Perry's root mean square over orientations, which ignores phase matching. The largest d is a size, without its sign.", "Miller's ratio is the powder's d over the cube of the mean linear susceptibility.", "The remaining notes are on the crystal's structure and ground state.", "The gap in r²SCAN is typically 20 to 30% too narrow, by our tests."], "structure": {"cell": {"a": 10.691, "b": 13.279, "c": 6.44}, "sites": [["Y", "4a", 0, 0.0988, 0], ["Y", "8b", 0.1846, 0.3997, 0.0864], ["Al", "4a", 0, 0.2995, 0.6271], ["S", "4a", 0, 0.2837, 0.2795], ["S", "4a", 0, 0.4575, 0.7654], ["S", "8b", 0.1627, 0.0296, 0.2924], ["S", "8b", 0.1635, 0.2333, 0.7988]], "relaxed_in": "r²SCAN", "starting_structure": "a calculated one from the Alexandria database"}, "values": {"powder_d_pm_per_V": 4.24, "largest_d_with_pump_and_harmonic_polarised_alike_pm_per_V": 7.01, "light_polarised_for_that_d": "along c", "d_pm_per_V": {"d33": -7.01, "d31": 4.21, "d32": 3.99}, "refractive_indices_for_light_polarised": {"along a": 2.403, "along b": 2.356, "along c": 2.393}, "miller_ratio_pm_per_V": 0.041}, "ground_state": {"method": "r²SCAN", "program": "dft", "energy_above_hull_meV_per_atom": 0, "magnetic_order": "none"}, "run_times": {"this_property": ["r²SCAN DFPT Raman tensors and χ⁽²⁾ with their ground state (20 atoms, 36 k-points, further k-points of its own for the field's response): 2.5 min on 16 vCPUs (AMD EPYC)."]}}